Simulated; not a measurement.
{"formula": "Zr2Co3Pt3", "space_group": "Pmmm", "property": "orbital make-up of the electronic states", "method": {"name": "r²SCAN, with Löwdin's projections of the states", "program": "our DFT code", "known_error": "In our tests on 61 crystals, our DFT code and VASP agreed within 0.05 eV on a centre and 1 point on a share nine times in ten, but another choice of orbitals often changes a share by 10 to 60% of itself, and typically moves a centre by 0.1 eV, or by 0.3 for an early metal's d and 0.7 for a metal's p."}, "notes": ["Our DFT code projects the states on free atoms' orbitals, made orthogonal by Löwdin's method, and our own script averages over energy, so counts and shares are approximate.", "A shell's centre is the mean energy of the middle 80% of its filled states, over all its element's atoms, and its marks are the means around their 10% and 90% points. Its count includes its share of the bonds, so a formally empty shell has one too.", "Energies are from the Fermi level, and states are counted down to −12 eV, or −17 for Zr 4d. A shell may have gaps between its marks, so its centre is a mean and needn't be a level. Weight in a distant band can pull a mark far out, and the centre too.", "Densities of states are of both spins, and are converged to about 5%, except beside narrow peaks and in dips. Those at the Fermi level are averaged over about 0.1 eV, so beside a steep edge they take in its tail.", "The rest of the states lies in shells that aren't named, such as most elements' outer s, or in no orbital, as between the atoms. Most metals' empty p shells aren't projected on, so their neighbours' counts and shares take in part of that weight.", "These states are calculated without spin–orbit coupling, which would split Pt 5d.", "The remaining notes are on the crystal's structure and ground state.", "r²SCAN puts the magnetic metals Cr, Fe and Co too low in energy beside many of their compounds, so one that has been made can seem unstable, most of all where that element is among its competing phases.", "r²SCAN can give a metal moments that are too large, or that the real one lacks, and can choose the wrong order."], "values": {"filled_shells": {"Zr 4d": {"electrons_per_atom": 3.1, "centre_eV": -3.35, "lower_mark_eV": -5.9, "upper_mark_eV": -0.9}, "Co 3d": {"electrons_per_atom": 7.8, "centre_eV": -1.98, "lower_mark_eV": -4.0, "upper_mark_eV": -0.7}, "Pt 5d": {"electrons_per_atom": 8.9, "centre_eV": -4.07, "lower_mark_eV": -5.7, "upper_mark_eV": -1.8}}, "states_at_the_fermi_level_per_eV_per_atom": 0.3, "mean_states_per_eV_per_atom_in_ranges_from_the_fermi_level": {"−1.5 to 0 eV": 1.09, "−0.3 to 0 eV": 0.41, "0 to 0.3 eV": 0.27, "0 to 1.5 eV": 0.58}, "shares_at_the_fermi_level_percent": {"Co 3d": 63, "Zr 4d": 11, "Pt 5d": 10, "the rest": 17}, "states_at_the_fermi_level_per_eV_per_atom_of_its_element": {"Zr 4d": 0.13, "Co 3d": 0.49, "Pt 5d": 0.08}}, "structure": {"cell": {"a": 3.906, "b": 3.894, "c": 7.74}, "sites": [["Zr", "2q", 0, 0, 0.2394], ["Co", "1b", 0.5, 0, 0], ["Co", "1e", 0, 0.5, 0], ["Co", "1g", 0, 0.5, 0.5], ["Pt", "1d", 0.5, 0, 0.5], ["Pt", "2t", 0.5, 0.5, 0.2427]], "relaxed_in": "r²SCAN", "starting_structure": "a guess, made by putting other elements into a known structure and scaling its cell"}, "ground_state": {"method": "r²SCAN", "program": "our DFT code", "energy_above_hull_meV_per_atom": 99, "magnetic_order": "ferromagnetic"}, "notes_on_the_results": {"notes": ["Within 1.5 eV of the Fermi level the density of states, per eV and atom and averaged over about 0.1 eV, is highest (1.76) at −1.15 eV. Within 1.5 eV of the Fermi level it is lowest (0.27) at +0.10 eV."]}, "run_times": {"this_property": ["Our DFT code, r²SCAN single point with density of states (8 atoms, 405 k-points, 2,601-point k-mesh for the density of states, spin-polarised): 56 s on 16 vCPUs (AMD EPYC)."]}}